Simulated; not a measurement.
{"material": "amorphous Nb₂Si₂O₉ on 4H-SiC", "family": "amorphous insulators on GaN and silicon carbide", "design": {"channel": "4H-SiC", "host": "Nb", "guest": "Si", "share": 0.5, "nitrogen": 0}, "what": "one periodic stack of amorphous Nb₂Si₂O₉ and 4H-SiC(0001), with two interfaces", "formula": "Nb16C120H24O84Si136", "method": "Quenched from the melt with the learned potential PET-MAD, and partly relaxed in r²SCAN with the channel's inner planes held. The barriers use this stack's line-up, HSE06 edges for the channel, and dielectric-dependent PBE0 edges for the vibrating glass. The channel is two mirrored halves, whose backs are capped with hydrogen and face each other across a gap.", "check_against_measurements": {"summary": "Barriers for holes were compared with 18 photoemission values from three groups, mostly of simple oxides on GaN. A change of insulator within one group's values was 0.63 eV off, against 1.03 eV for predicting no change, but among the metal oxides alone it was hardly better than predicting no change. Barriers for electrons failed the same check (1.6 eV off, no better than no change), and oxynitrides, the interface's own dipole and the other properties are unchecked.", "properties": {"barrier for holes": {"bar": "missed, with an error in a change of 0.63 eV, where 0.5 was allowed and predicting no change gives 1.03", "least_change_taken_as_resolved": "0.65 eV"}}, "failed": {"barrier for electrons": "an error in a change of 1.63 eV, against a bar of 0.50 and 1.60 for predicting no change"}}, "known_limit": "Against 12 measured cases on GaN and SiC, ten of this method's conduction edges were within about 0.8 eV, as often high as low. MgO's was about 3 eV too low, and that of an oxide of Al and Ti 1.5 eV too high. So a change in the barrier for electrons between insulators was no better than predicting none.", "caveats": ["By our own rule, a cell is partly crystallised if its cations' strongest Bragg peak is over half a perfect crystal's. Glassy ones have 0.15 to 0.4 of it, and some lie between.", "The hybrid's gaps of these glasses can miss those of real films by about 2 eV either way. Silica's is 9.9 eV against a measured 8.9 (Afanas'ev and Stesmans, 2000), and MgO's barriers on GaN are 2.3 eV for holes and 0.1 for electrons, against a measured 1.2 and 2.8 (Supardan and colleagues, 2019)."], "against_photoemission": "This very pair wasn't compared. In the check's SiO₂ on 4H-SiC, the insulator's conduction edge over the channel's valence edge is 0.13 eV above one group's measured value, and the barrier for holes is 0.88 eV above one group's measured value. This design may miss by another amount.", "quench_ps": 13.8, "partly_crystallised": false, "strongest_bragg_peak_of_the_cations": 0.266, "barriers_ev": {"electrons": 0.646, "holes": 2.919}, "r2scan_gap_at_one_k_point_ev": 1.975, "largest_force_left_ev_angstrom": 0.037, "structure_from_learned_potential": {"lattice_angstrom": [[9.228, 5.328, 0.0], [-9.228, 5.328, 0.0], [0.0, 0.0, 48.376]], "sites_fractional": [["Si", 0.0005, 0.5071, 0.5664], ["Si", 0.1636, 0.8377, 0.5665], ["Si", 0.9986, 0.0048, 0.5653], ["Si", 0.1653, 0.3359, 0.5656], ["Si", 0.336, 0.6749, 0.5673], ["Si", 0.3306, 0.1703, 0.5662], ["Si", 0.5035, 0.5073, 0.5674], ["Si", 0.6677, 0.8357, 0.5646], ["Si", 0.4979, 0.0013, 0.5668], ["Si", 0.6737, 0.3415, 0.5692], ["Si", 0.8291, 0.6695, 0.5663], ["Si", 0.8332, 0.1704, 0.5663], ["C", 0.169, 0.6727, 0.5538], ["C", 0.3323, 0.0039, 0.5538], ["C", 0.1663, 0.1701, 0.5524], ["C", 0.3337, 0.5043, 0.5551], ["C", 0.5009, 0.8373, 0.553], ["C", 0.5018, 0.3373, 0.5555], ["C", 0.6656, 0.6686, 0.5519], ["C", 0.8328, 0.0043, 0.5527], ["C", 0.666, 0.1701, 0.5551], ["C", 0.8337, 0.5056, 0.5533], ["C", 0.9969, 0.8364, 0.5538], ["C", 0.9994, 0.3376, 0.5534], ["Si", 0.1672, 0.6678, 0.5147], ["Si", 0.3332, 0.0006, 0.5146], ["Si", 0.1666, 0.1671, 0.5139], ["Si", 0.3336, 0.501, 0.515], ["Si", 0.4999, 0.8339, 0.5143], ["Si", 0.5009, 0.3343, 0.5153], ["Si", 0.6664, 0.6664, 0.5138], ["Si", 0.8332, 0.0008, 0.514], ["Si", 0.6666, 0.1675, 0.5151], ["Si", 0.833, 0.5008, 0.5146], ["Si", 0.9991, 0.8334, 0.5145], ["Si", 0.9997, 0.334, 0.5144], ["C", 0.1667, 0.5, 0.5015], ["C", 0.3333, 0.8333, 0.5015], ["C", 0.1667, 1.0, 0.5015], ["C", 0.3333, 0.3333, 0.5015], ["C", 0.5, 0.6667, 0.5015], ["C", 0.5, 0.1667, 0.5015], ["C", 0.6667, 0.5, 0.5015], ["C", 0.8333, 0.8333, 0.5015], ["C", 0.6667, 1.0, 0.5015], ["C", 0.8333, 0.3333, 0.5015], ["C", 0.0, 0.6667, 0.5015], ["C", 0.0, 0.1667, 0.5015], ["Si", 0.1667, 0.5, 0.4624], ["Si", 0.3333, 0.8333, 0.4624], ["Si", 0.1667, 1.0, 0.4624], ["Si", 0.3333, 0.3333, 0.4624], ["Si", 0.5, 0.6667, 0.4624], ["Si", 0.5, 0.1667, 0.4624], ["Si", 0.6667, 0.5, 0.4624], ["Si", 0.8333, 0.8333, 0.4624], ["Si", 0.6667, 1.0, 0.4624], ["Si", 0.8333, 0.3333, 0.4624], ["Si", 0.0, 0.6667, 0.4624], ["Si", 0.0, 0.1667, 0.4624], ["C", 0.1667, 0.6667, 0.4493], ["C", 0.3333, 0.0, 0.4493], ["C", 0.1667, 0.1667, 0.4493], ["C", 0.3333, 0.5, 0.4493], ["C", 0.5, 0.8333, 0.4493], ["C", 0.5, 0.3333, 0.4493], ["C", 0.6667, 0.6667, 0.4493], ["C", 0.8333, 0.0, 0.4493], ["C", 0.6667, 0.1667, 0.4493], ["C", 0.8333, 0.5, 0.4493], ["C", 0.0, 0.8333, 0.4493], ["C", 0.0, 0.3333, 0.4493], ["Si", 0.1667, 0.6667, 0.4103], ["Si", 0.3333, 0.0, 0.4103], ["Si", 0.1667, 0.1667, 0.4103], ["Si", 0.3333, 0.5, 0.4103], ["Si", 0.5, 0.8333, 0.4103], ["Si", 0.5, 0.3333, 0.4103], ["Si", 0.6667, 0.6667, 0.4103], ["Si", 0.8333, 0.0, 0.4103], ["Si", 0.6667, 0.1667, 0.4103], ["Si", 0.8333, 0.5, 0.4103], ["Si", 0.0, 0.8333, 0.4103], ["Si", 0.0, 0.3333, 0.4103], ["C", 1.0, 0.5, 0.3974], ["C", 0.1667, 0.8333, 0.3974], ["C", 0.0, 0.0, 0.3974], ["C", 0.1667, 0.3333, 0.3974], ["C", 0.3333, 0.6667, 0.3974], ["C", 0.3333, 0.1667, 0.3974], ["C", 0.5, 0.5, 0.3974], ["C", 0.6667, 0.8333, 0.3974], ["C", 0.5, 1.0, 0.3974], ["C", 0.6667, 0.3333, 0.3974], ["C", 0.8333, 0.6667, 0.3974], ["C", 0.8333, 0.1667, 0.3974], ["Si", 1.0, 0.5, 0.3583], ["Si", 0.1667, 0.8333, 0.3583], ["Si", 0.0, 0.0, 0.3583], ["Si", 0.1667, 0.3333, 0.3583], ["Si", 0.3333, 0.6667, 0.3583], ["Si", 0.3333, 0.1667, 0.3583], ["Si", 0.5, 0.5, 0.3583], ["Si", 0.6667, 0.8333, 0.3583], ["Si", 0.5, 1.0, 0.3583], ["Si", 0.6667, 0.3333, 0.3583], ["Si", 0.8333, 0.6667, 0.3583], ["Si", 0.8333, 0.1667, 0.3583], ["C", 0.1667, 0.6667, 0.3453], ["C", 0.3333, 0.0, 0.3453], ["C", 0.1667, 0.1667, 0.3453], ["C", 0.3333, 0.5, 0.3453], ["C", 0.5, 0.8333, 0.3453], ["C", 0.5, 0.3333, 0.3453], ["C", 0.6667, 0.6667, 0.3453], ["C", 0.8333, 0.0, 0.3453], ["C", 0.6667, 0.1667, 0.3453], ["C", 0.8333, 0.5, 0.3453], ["C", 0.0, 0.8333, 0.3453], ["C", 0.0, 0.3333, 0.3453], ["H", 0.1667, 0.6667, 0.3231], ["H", 0.3333, 0.0, 0.3231], ["H", 0.1667, 0.1667, 0.3231], ["H", 0.3333, 0.5, 0.3231], ["H", 0.5, 0.8333, 0.3231], ["H", 0.5, 0.3333, 0.3231], ["H", 0.6667, 0.6667, 0.3231], ["H", 0.8333, 0.0, 0.3231], ["H", 0.6667, 0.1667, 0.3231], ["H", 0.8333, 0.5, 0.3231], ["H", 0.0, 0.8333, 0.3231], ["H", 0.0, 0.3333, 0.3231], ["Si", 0.0037, 0.5008, 0.0011], ["Si", 0.1562, 0.8248, 0.9989], ["Si", 0.0004, 0.0056, 0.9992], ["Si", 0.1658, 0.3335, 0.9998], ["Si", 0.3351, 0.6705, 0.0003], ["Si", 0.337, 0.1686, 0.9977], ["Si", 0.5033, 0.5049, 0.9996], ["Si", 0.6665, 0.8353, 0.002], ["Si", 0.498, 0.9958, 0.999], ["Si", 0.6728, 0.3379, 0.9996], ["Si", 0.8297, 0.6707, 0.0013], ["Si", 0.8342, 0.1678, 0.0006], ["C", 0.1679, 0.6679, 0.0137], ["C", 0.329, 0.9969, 0.0107], ["C", 0.1704, 0.1685, 0.0122], ["C", 0.3334, 0.5007, 0.0117], ["C", 0.5002, 0.8345, 0.0139], ["C", 0.5025, 0.3356, 0.0115], ["C", 0.6647, 0.6676, 0.0149], ["C", 0.8343, 0.002, 0.0136], ["C", 0.6652, 0.1664, 0.0118], ["C", 0.8367, 0.5048, 0.0129], ["C", 0.9984, 0.8373, 0.0124], ["C", 0.0003, 0.3338, 0.0138], ["Si", 0.1671, 0.6673, 0.0523], ["Si", 0.3321, 0.9993, 0.051], ["Si", 0.1676, 0.1668, 0.0516], ["Si", 0.3333, 0.5, 0.0516], ["Si", 0.4999, 0.8337, 0.0524], ["Si", 0.5002, 0.3336, 0.0514], ["Si", 0.6661, 0.6665, 0.0529], ["Si", 0.8338, 0.0004, 0.0523], ["Si", 0.6662, 0.1663, 0.0516], ["Si", 0.8338, 0.5008, 0.0521], ["Si", 0.0, 0.8346, 0.0518], ["Si", 0.0001, 0.3334, 0.0523], ["C", 0.1667, 0.5, 0.0649], ["C", 0.3333, 0.8333, 0.0649], ["C", 0.1667, 1.0, 0.0649], ["C", 0.3333, 0.3333, 0.0649], ["C", 0.5, 0.6667, 0.0649], ["C", 0.5, 0.1667, 0.0649], ["C", 0.6667, 0.5, 0.0649], ["C", 0.8333, 0.8333, 0.0649], ["C", 0.6667, 1.0, 0.0649], ["C", 0.8333, 0.3333, 0.0649], ["C", 0.0, 0.6667, 0.0649], ["C", 0.0, 0.1667, 0.0649], ["Si", 0.1667, 0.5, 0.1041], ["Si", 0.3333, 0.8333, 0.1041], ["Si", 0.1667, 1.0, 0.1041], ["Si", 0.3333, 0.3333, 0.1041], ["Si", 0.5, 0.6667, 0.1041], ["Si", 0.5, 0.1667, 0.1041], ["Si", 0.6667, 0.5, 0.1041], ["Si", 0.8333, 0.8333, 0.1041], ["Si", 0.6667, 1.0, 0.1041], ["Si", 0.8333, 0.3333, 0.1041], ["Si", 0.0, 0.6667, 0.1041], ["Si", 0.0, 0.1667, 0.1041], ["C", 0.1667, 0.6667, 0.1171], ["C", 0.3333, 0.0, 0.1171], ["C", 0.1667, 0.1667, 0.1171], ["C", 0.3333, 0.5, 0.1171], ["C", 0.5, 0.8333, 0.1171], ["C", 0.5, 0.3333, 0.1171], ["C", 0.6667, 0.6667, 0.1171], ["C", 0.8333, 0.0, 0.1171], ["C", 0.6667, 0.1667, 0.1171], ["C", 0.8333, 0.5, 0.1171], ["C", 0.0, 0.8333, 0.1171], ["C", 0.0, 0.3333, 0.1171], ["Si", 0.1667, 0.6667, 0.1562], ["Si", 0.3333, 0.0, 0.1562], ["Si", 0.1667, 0.1667, 0.1562], ["Si", 0.3333, 0.5, 0.1562], ["Si", 0.5, 0.8333, 0.1562], ["Si", 0.5, 0.3333, 0.1562], ["Si", 0.6667, 0.6667, 0.1562], ["Si", 0.8333, 0.0, 0.1562], ["Si", 0.6667, 0.1667, 0.1562], ["Si", 0.8333, 0.5, 0.1562], ["Si", 0.0, 0.8333, 0.1562], ["Si", 0.0, 0.3333, 0.1562], ["C", 1.0, 0.5, 0.169], ["C", 0.1667, 0.8333, 0.169], ["C", 0.0, 0.0, 0.169], ["C", 0.1667, 0.3333, 0.169], ["C", 0.3333, 0.6667, 0.169], ["C", 0.3333, 0.1667, 0.169], ["C", 0.5, 0.5, 0.169], ["C", 0.6667, 0.8333, 0.169], ["C", 0.5, 1.0, 0.169], ["C", 0.6667, 0.3333, 0.169], ["C", 0.8333, 0.6667, 0.169], ["C", 0.8333, 0.1667, 0.169], ["Si", 1.0, 0.5, 0.2082], ["Si", 0.1667, 0.8333, 0.2082], ["Si", 0.0, 0.0, 0.2082], ["Si", 0.1667, 0.3333, 0.2082], ["Si", 0.3333, 0.6667, 0.2082], ["Si", 0.3333, 0.1667, 0.2082], ["Si", 0.5, 0.5, 0.2082], ["Si", 0.6667, 0.8333, 0.2082], ["Si", 0.5, 1.0, 0.2082], ["Si", 0.6667, 0.3333, 0.2082], ["Si", 0.8333, 0.6667, 0.2082], ["Si", 0.8333, 0.1667, 0.2082], ["C", 0.1667, 0.6667, 0.2212], ["C", 0.3333, 0.0, 0.2212], ["C", 0.1667, 0.1667, 0.2212], ["C", 0.3333, 0.5, 0.2212], ["C", 0.5, 0.8333, 0.2212], ["C", 0.5, 0.3333, 0.2212], ["C", 0.6667, 0.6667, 0.2212], ["C", 0.8333, 0.0, 0.2212], ["C", 0.6667, 0.1667, 0.2212], ["C", 0.8333, 0.5, 0.2212], ["C", 0.0, 0.8333, 0.2212], ["C", 0.0, 0.3333, 0.2212], ["H", 0.1667, 0.6667, 0.2433], ["H", 0.3333, 0.0, 0.2433], ["H", 0.1667, 0.1667, 0.2433], ["H", 0.3333, 0.5, 0.2433], ["H", 0.5, 0.8333, 0.2433], ["H", 0.5, 0.3333, 0.2433], ["H", 0.6667, 0.6667, 0.2433], ["H", 0.8333, 0.0, 0.2433], ["H", 0.6667, 0.1667, 0.2433], ["H", 0.8333, 0.5, 0.2433], ["H", 0.0, 0.8333, 0.2433], ["H", 0.0, 0.3333, 0.2433], ["O", 0.4381, 0.3053, 0.645], ["O", 0.1469, 0.3123, 0.5997], ["O", 0.9599, 0.4472, 0.821], ["Nb", 0.7198, 0.2888, 0.76], ["O", 0.3377, 0.52, 0.7094], ["O", 0.787, 0.2857, 0.9199], ["O", 0.291, 0.8294, 0.6412], ["O", 0.8832, 0.5569, 0.9302], ["Nb", 0.3909, 0.1733, 0.9241], ["O", 0.166, 0.8914, 0.8378], ["Si", 0.6701, 0.6842, 0.9546], ["O", 0.4907, 0.9729, 0.9657], ["Nb", 0.0602, 0.1141, 0.8869], ["O", 0.8545, 0.1704, 0.967], ["Nb", 0.8639, 0.4888, 0.6305], ["O", 0.81, 0.6804, 0.9678], ["Nb", 0.6732, 0.7403, 0.8231], ["O", 0.0142, 0.6948, 0.7997], ["O", 0.1764, 0.1171, 0.8583], ["Si", 0.4393, 0.6772, 0.724], ["O", 0.2378, 0.2717, 0.6789], ["O", 0.8976, 0.458, 0.7673], ["O", 0.6248, 0.5709, 0.806], ["O", 0.5399, 0.8643, 0.6425], ["O", 0.6827, 0.7116, 0.9219], ["O", 0.0169, 0.5049, 0.9674], ["Si", 0.1453, 0.8306, 0.6331], ["O", 0.5042, 0.8179, 0.9134], ["O", 0.9702, 0.2198, 0.7098], ["O", 0.6022, 0.3629, 0.7685], ["O", 0.1597, 0.557, 0.7836], ["O", 0.3283, 0.4191, 0.7897], ["Si", 0.5727, 0.3718, 0.6676], ["Nb", 0.5561, 0.9899, 0.7976], ["Nb", 0.2492, 0.1842, 0.636], ["O", 0.5988, 0.2388, 0.6737], ["O", 0.3076, 0.1699, 0.6001], ["O", 0.3314, 0.1664, 0.7806], ["Nb", 0.4508, 0.3461, 0.7945], ["O", 0.7109, 0.495, 0.6522], ["O", 0.8071, 0.6716, 0.6005], ["O", 0.2398, 0.9245, 0.7467], ["O", 0.0826, 0.0264, 0.7121], ["O", 0.7626, 0.3185, 0.8592], ["Si", 0.3473, 0.3727, 0.7046], ["Si", 0.391, 0.9411, 0.7365], ["O", 0.8572, 0.9601, 0.6723], ["Nb", 0.6881, 0.8491, 0.8948], ["O", 0.9, 0.9282, 0.8915], ["Si", 0.9966, 0.1711, 0.6119], ["O", 0.5282, 0.5341, 0.9657], ["O", 0.1168, 0.7842, 0.9655], ["Nb", 0.6581, 0.8593, 0.6712], ["Nb", 0.0241, 0.1257, 0.6891], ["O", 0.3474, 0.9823, 0.9249], ["O", 0.854, 0.1696, 0.6005], ["Nb", 0.186, 0.0748, 0.7483], ["O", 0.4391, 0.2776, 0.8307], ["Nb", 0.3741, 0.8237, 0.9376], ["O", 0.525, 0.5366, 0.6011], ["O", 0.1441, 0.3156, 0.9661], ["O", 0.4433, 0.045, 0.7094], ["O", 0.9326, 0.6312, 0.8518], ["Si", 0.0037, 0.7658, 0.8291], ["Si", 0.6677, 0.6824, 0.6141], ["O", 0.3743, 0.7861, 0.7269], ["O", 0.4103, 0.122, 0.8805], ["O", 0.6735, 0.9043, 0.8059], ["O", 0.1788, 0.6844, 0.9246], ["O", 0.0535, 0.1768, 0.6431], ["O", 0.7118, 0.2467, 0.722], ["O", 0.3007, 0.2766, 0.7322], ["O", 0.9993, 0.0317, 0.9652], ["O", 0.988, 0.1876, 0.92], ["Nb", 0.3564, 0.6168, 0.7881], ["O", 0.8793, 0.8137, 0.8267], ["O", 0.6384, 0.7456, 0.8627], ["O", 0.4715, 0.0351, 0.8266], ["O", 0.1785, 0.9933, 0.6457], ["O", 0.7263, 0.1834, 0.7901], ["O", 0.8993, 0.3751, 0.6495], ["O", 0.5812, 0.347, 0.9209], ["O", 0.9847, 0.2061, 0.8669], ["O", 0.6654, 0.8224, 0.9682], ["O", 0.6585, 0.0296, 0.6862], ["O", 0.3417, 0.6863, 0.9668], ["O", 0.9985, 0.0279, 0.5993], ["O", 0.1536, 0.8497, 0.5996], ["Si", 0.4175, 0.8425, 0.6211], ["Si", 0.6072, 0.1384, 0.6973], ["O", 0.2355, 0.1863, 0.9117], ["O", 0.6962, 0.3495, 0.9664], ["O", 0.0393, 0.0282, 0.769], ["O", 0.7027, 0.3596, 0.602], ["O", 0.0022, 0.6929, 0.6432], ["Si", 0.7406, 0.3936, 0.9345], ["Nb", 0.8463, 0.2505, 0.8858], ["Nb", 0.336, 0.0848, 0.8466], ["O", 0.6734, 0.8225, 0.5981], ["O", 0.4745, 0.652, 0.7556], ["O", 0.3946, 0.8178, 0.7865], ["O", 0.3515, 0.6986, 0.601], ["O", 0.3546, 0.1783, 0.9635], ["O", 0.449, 0.6602, 0.8214], ["Si", 0.998, 0.1774, 0.953], ["O", 0.9998, 0.5177, 0.5993], ["O", 0.004, 0.4516, 0.8778], ["O", 0.5816, 0.7528, 0.704], ["O", 0.5251, 0.0435, 0.7586], ["Si", 0.9195, 0.4731, 0.8519], ["Si", 0.0077, 0.5429, 0.7928], ["Si", 0.0434, 0.6328, 0.9456], ["O", 0.4831, 0.9832, 0.6004], ["O", 0.6656, 0.7144, 0.6462], ["O", 0.5108, 0.4192, 0.6938], ["O", 0.72, 0.0377, 0.8863]]}, "structure_after_r2scan": {"lattice_angstrom": [[9.228, 5.328, 0.0], [-9.228, 5.328, 0.0], [0.0, 0.0, 48.376]], "sites_fractional": [["Si", 0.0014, 0.5045, 0.5661], ["Si", 0.164, 0.8345, 0.5663], ["Si", 0.9996, 0.0025, 0.5652], ["Si", 0.1652, 0.3339, 0.5654], ["Si", 0.3362, 0.6721, 0.5671], ["Si", 0.3315, 0.1681, 0.566], ["Si", 0.5021, 0.5028, 0.5666], ["Si", 0.668, 0.8326, 0.5648], ["Si", 0.4992, 0.9982, 0.5672], ["Si", 0.6745, 0.3385, 0.5691], ["Si", 0.8299, 0.6664, 0.5659], ["Si", 0.8346, 0.1677, 0.5666], ["C", 0.1695, 0.6704, 0.5537], ["C", 0.3334, 0.0014, 0.5542], ["C", 0.1672, 0.1684, 0.5524], ["C", 0.3334, 0.502, 0.5548], ["C", 0.5018, 0.8351, 0.5531], ["C", 0.5024, 0.3345, 0.5552], ["C", 0.6658, 0.666, 0.5519], ["C", 0.8329, 0.0013, 0.5528], ["C", 0.6666, 0.1672, 0.5554], ["C", 0.8344, 0.503, 0.5532], ["C", 0.9978, 0.8342, 0.5538], ["C", 0.9995, 0.3354, 0.5532], ["Si", 0.1673, 0.6674, 0.5147], ["Si", 0.3335, 0.0002, 0.5148], ["Si", 0.1668, 0.1669, 0.514], ["Si", 0.3333, 0.5005, 0.5149], ["Si", 0.5002, 0.8336, 0.5144], ["Si", 0.501, 0.3337, 0.5152], ["Si", 0.6664, 0.6661, 0.5138], ["Si", 0.833, 0.0002, 0.5142], ["Si", 0.6667, 0.1668, 0.5153], ["Si", 0.8331, 0.5003, 0.5146], ["Si", 0.9992, 0.8331, 0.5145], ["Si", 0.9995, 0.3335, 0.5144], ["C", 0.1667, 0.5, 0.5015], ["C", 0.3333, 0.8333, 0.5015], ["C", 0.1667, 1.0, 0.5015], ["C", 0.3333, 0.3333, 0.5015], ["C", 0.5, 0.6667, 0.5015], ["C", 0.5, 0.1667, 0.5015], ["C", 0.6667, 0.5, 0.5015], ["C", 0.8333, 0.8333, 0.5015], ["C", 0.6667, 1.0, 0.5015], ["C", 0.8333, 0.3333, 0.5015], ["C", 0.0, 0.6667, 0.5015], ["C", 0.0, 0.1667, 0.5015], ["Si", 0.1667, 0.5, 0.4624], ["Si", 0.3333, 0.8333, 0.4624], ["Si", 0.1667, 1.0, 0.4624], ["Si", 0.3333, 0.3333, 0.4624], ["Si", 0.5, 0.6667, 0.4624], ["Si", 0.5, 0.1667, 0.4624], ["Si", 0.6667, 0.5, 0.4624], ["Si", 0.8333, 0.8333, 0.4624], ["Si", 0.6667, 1.0, 0.4624], ["Si", 0.8333, 0.3333, 0.4624], ["Si", 0.0, 0.6667, 0.4624], ["Si", 0.0, 0.1667, 0.4624], ["C", 0.1667, 0.6667, 0.4493], ["C", 0.3333, 0.0, 0.4493], ["C", 0.1667, 0.1667, 0.4493], ["C", 0.3333, 0.5, 0.4493], ["C", 0.5, 0.8333, 0.4493], ["C", 0.5, 0.3333, 0.4493], ["C", 0.6667, 0.6667, 0.4493], ["C", 0.8333, 0.0, 0.4493], ["C", 0.6667, 0.1667, 0.4493], ["C", 0.8333, 0.5, 0.4493], ["C", 0.0, 0.8333, 0.4493], ["C", 0.0, 0.3333, 0.4493], ["Si", 0.1667, 0.6667, 0.4103], ["Si", 0.3333, 0.0, 0.4103], ["Si", 0.1667, 0.1667, 0.4103], ["Si", 0.3333, 0.5, 0.4103], ["Si", 0.5, 0.8333, 0.4103], ["Si", 0.5, 0.3333, 0.4103], ["Si", 0.6667, 0.6667, 0.4103], ["Si", 0.8333, 0.0, 0.4103], ["Si", 0.6667, 0.1667, 0.4103], ["Si", 0.8333, 0.5, 0.4103], ["Si", 0.0, 0.8333, 0.4103], ["Si", 0.0, 0.3333, 0.4103], ["C", 1.0, 0.5, 0.3974], ["C", 0.1667, 0.8333, 0.3974], ["C", 0.0, 0.0, 0.3974], ["C", 0.1667, 0.3333, 0.3974], ["C", 0.3333, 0.6667, 0.3974], ["C", 0.3333, 0.1667, 0.3974], ["C", 0.5, 0.5, 0.3974], ["C", 0.6667, 0.8333, 0.3974], ["C", 0.5, 1.0, 0.3974], ["C", 0.6667, 0.3333, 0.3974], ["C", 0.8333, 0.6667, 0.3974], ["C", 0.8333, 0.1667, 0.3974], ["Si", 1.0, 0.5, 0.3583], ["Si", 0.1667, 0.8333, 0.3583], ["Si", 0.0, 0.0, 0.3583], ["Si", 0.1667, 0.3333, 0.3583], ["Si", 0.3333, 0.6667, 0.3583], ["Si", 0.3333, 0.1667, 0.3583], ["Si", 0.5, 0.5, 0.3583], ["Si", 0.6667, 0.8333, 0.3583], ["Si", 0.5, 1.0, 0.3583], ["Si", 0.6667, 0.3333, 0.3583], ["Si", 0.8333, 0.6667, 0.3583], ["Si", 0.8333, 0.1667, 0.3583], ["C", 0.1667, 0.6667, 0.3453], ["C", 0.3333, 0.0, 0.3453], ["C", 0.1667, 0.1667, 0.3453], ["C", 0.3333, 0.5, 0.3453], ["C", 0.5, 0.8333, 0.3453], ["C", 0.5, 0.3333, 0.3453], ["C", 0.6667, 0.6667, 0.3453], ["C", 0.8333, 0.0, 0.3453], ["C", 0.6667, 0.1667, 0.3453], ["C", 0.8333, 0.5, 0.3453], ["C", 0.0, 0.8333, 0.3453], ["C", 0.0, 0.3333, 0.3453], ["H", 0.1667, 0.6667, 0.3231], ["H", 0.3333, 0.0, 0.3231], ["H", 0.1667, 0.1667, 0.3231], ["H", 0.3333, 0.5, 0.3231], ["H", 0.5, 0.8333, 0.3231], ["H", 0.5, 0.3333, 0.3231], ["H", 0.6667, 0.6667, 0.3231], ["H", 0.8333, 0.0, 0.3231], ["H", 0.6667, 0.1667, 0.3231], ["H", 0.8333, 0.5, 0.3231], ["H", 0.0, 0.8333, 0.3231], ["H", 0.0, 0.3333, 0.3231], ["Si", 0.0023, 0.4973, 0.0014], ["Si", 0.1547, 0.8209, 0.999], ["Si", 0.9994, 0.0016, 0.9995], ["Si", 0.1641, 0.3298, 0.9998], ["Si", 0.3337, 0.6663, 0.0007], ["Si", 0.336, 0.1653, 0.9979], ["Si", 0.5011, 0.5002, 0.0004], ["Si", 0.6657, 0.8315, 0.0019], ["Si", 0.4969, 0.992, 0.9988], ["Si", 0.6714, 0.3346, 0.9999], ["Si", 0.8288, 0.6665, 0.0016], ["Si", 0.8333, 0.1643, 0.0007], ["C", 0.1668, 0.6648, 0.0137], ["C", 0.3281, 0.9936, 0.0105], ["C", 0.1696, 0.1656, 0.0123], ["C", 0.3316, 0.4969, 0.012], ["C", 0.4997, 0.8313, 0.0138], ["C", 0.5014, 0.332, 0.0118], ["C", 0.6639, 0.6646, 0.015], ["C", 0.8328, 0.9984, 0.0136], ["C", 0.6642, 0.1632, 0.0117], ["C", 0.8356, 0.5014, 0.0131], ["C", 0.9975, 0.8339, 0.0124], ["C", 0.9992, 0.3308, 0.0138], ["Si", 0.167, 0.6668, 0.0523], ["Si", 0.3318, 0.9984, 0.051], ["Si", 0.1675, 0.1663, 0.0516], ["Si", 0.3328, 0.4992, 0.0517], ["Si", 0.4999, 0.8331, 0.0523], ["Si", 0.5, 0.333, 0.0515], ["Si", 0.666, 0.6662, 0.0529], ["Si", 0.8333, 0.9996, 0.0523], ["Si", 0.6659, 0.1656, 0.0515], ["Si", 0.8336, 0.5003, 0.0522], ["Si", 0.9998, 0.834, 0.0519], ["Si", 1.0, 0.3329, 0.0523], ["C", 0.1667, 0.5, 0.0649], ["C", 0.3333, 0.8333, 0.0649], ["C", 0.1667, 1.0, 0.0649], ["C", 0.3333, 0.3333, 0.0649], ["C", 0.5, 0.6667, 0.0649], ["C", 0.5, 0.1667, 0.0649], ["C", 0.6667, 0.5, 0.0649], ["C", 0.8333, 0.8333, 0.0649], ["C", 0.6667, 1.0, 0.0649], ["C", 0.8333, 0.3333, 0.0649], ["C", 0.0, 0.6667, 0.0649], ["C", 0.0, 0.1667, 0.0649], ["Si", 0.1667, 0.5, 0.1041], ["Si", 0.3333, 0.8333, 0.1041], ["Si", 0.1667, 1.0, 0.1041], ["Si", 0.3333, 0.3333, 0.1041], ["Si", 0.5, 0.6667, 0.1041], ["Si", 0.5, 0.1667, 0.1041], ["Si", 0.6667, 0.5, 0.1041], ["Si", 0.8333, 0.8333, 0.1041], ["Si", 0.6667, 1.0, 0.1041], ["Si", 0.8333, 0.3333, 0.1041], ["Si", 0.0, 0.6667, 0.1041], ["Si", 0.0, 0.1667, 0.1041], ["C", 0.1667, 0.6667, 0.1171], ["C", 0.3333, 0.0, 0.1171], ["C", 0.1667, 0.1667, 0.1171], ["C", 0.3333, 0.5, 0.1171], ["C", 0.5, 0.8333, 0.1171], ["C", 0.5, 0.3333, 0.1171], ["C", 0.6667, 0.6667, 0.1171], ["C", 0.8333, 0.0, 0.1171], ["C", 0.6667, 0.1667, 0.1171], ["C", 0.8333, 0.5, 0.1171], ["C", 0.0, 0.8333, 0.1171], ["C", 0.0, 0.3333, 0.1171], ["Si", 0.1667, 0.6667, 0.1562], ["Si", 0.3333, 0.0, 0.1562], ["Si", 0.1667, 0.1667, 0.1562], ["Si", 0.3333, 0.5, 0.1562], ["Si", 0.5, 0.8333, 0.1562], ["Si", 0.5, 0.3333, 0.1562], ["Si", 0.6667, 0.6667, 0.1562], ["Si", 0.8333, 0.0, 0.1562], ["Si", 0.6667, 0.1667, 0.1562], ["Si", 0.8333, 0.5, 0.1562], ["Si", 0.0, 0.8333, 0.1562], ["Si", 0.0, 0.3333, 0.1562], ["C", 1.0, 0.5, 0.169], ["C", 0.1667, 0.8333, 0.169], ["C", 0.0, 0.0, 0.169], ["C", 0.1667, 0.3333, 0.169], ["C", 0.3333, 0.6667, 0.169], ["C", 0.3333, 0.1667, 0.169], ["C", 0.5, 0.5, 0.169], ["C", 0.6667, 0.8333, 0.169], ["C", 0.5, 1.0, 0.169], ["C", 0.6667, 0.3333, 0.169], ["C", 0.8333, 0.6667, 0.169], ["C", 0.8333, 0.1667, 0.169], ["Si", 1.0, 0.5, 0.2082], ["Si", 0.1667, 0.8333, 0.2082], ["Si", 0.0, 0.0, 0.2082], ["Si", 0.1667, 0.3333, 0.2082], ["Si", 0.3333, 0.6667, 0.2082], ["Si", 0.3333, 0.1667, 0.2082], ["Si", 0.5, 0.5, 0.2082], ["Si", 0.6667, 0.8333, 0.2082], ["Si", 0.5, 1.0, 0.2082], ["Si", 0.6667, 0.3333, 0.2082], ["Si", 0.8333, 0.6667, 0.2082], ["Si", 0.8333, 0.1667, 0.2082], ["C", 0.1667, 0.6667, 0.2212], ["C", 0.3333, 0.0, 0.2212], ["C", 0.1667, 0.1667, 0.2212], ["C", 0.3333, 0.5, 0.2212], ["C", 0.5, 0.8333, 0.2212], ["C", 0.5, 0.3333, 0.2212], ["C", 0.6667, 0.6667, 0.2212], ["C", 0.8333, 0.0, 0.2212], ["C", 0.6667, 0.1667, 0.2212], ["C", 0.8333, 0.5, 0.2212], ["C", 0.0, 0.8333, 0.2212], ["C", 0.0, 0.3333, 0.2212], ["H", 0.1667, 0.6667, 0.2433], ["H", 0.3333, 0.0, 0.2433], ["H", 0.1667, 0.1667, 0.2433], ["H", 0.3333, 0.5, 0.2433], ["H", 0.5, 0.8333, 0.2433], ["H", 0.5, 0.3333, 0.2433], ["H", 0.6667, 0.6667, 0.2433], ["H", 0.8333, 0.0, 0.2433], ["H", 0.6667, 0.1667, 0.2433], ["H", 0.8333, 0.5, 0.2433], ["H", 0.0, 0.8333, 0.2433], ["H", 0.0, 0.3333, 0.2433], ["O", 0.4452, 0.2565, 0.6475], ["O", 0.1473, 0.3114, 0.5995], ["O", 0.9703, 0.4094, 0.8244], ["Nb", 0.7161, 0.2406, 0.763], ["O", 0.3387, 0.4848, 0.7108], ["O", 0.7851, 0.2694, 0.9222], ["O", 0.2939, 0.8245, 0.6412], ["O", 0.8807, 0.5456, 0.93], ["Nb", 0.3885, 0.1612, 0.9249], ["O", 0.1624, 0.8491, 0.8392], ["Si", 0.6656, 0.6727, 0.9553], ["O", 0.4902, 0.9655, 0.9655], ["Nb", 0.0575, 0.0835, 0.8871], ["O", 0.8543, 0.1638, 0.9672], ["Nb", 0.8663, 0.4771, 0.6301], ["O", 0.8079, 0.6725, 0.9679], ["Nb", 0.6686, 0.6937, 0.8241], ["O", 0.0119, 0.6495, 0.8019], ["O", 0.1653, 0.0674, 0.8597], ["Si", 0.4458, 0.644, 0.724], ["O", 0.2431, 0.2473, 0.6785], ["O", 0.8921, 0.4083, 0.7713], ["O", 0.6165, 0.523, 0.808], ["O", 0.5372, 0.8458, 0.6433], ["O", 0.6705, 0.6863, 0.9224], ["O", 0.0148, 0.4988, 0.9677], ["Si", 0.1448, 0.8185, 0.6327], ["O", 0.4983, 0.8012, 0.9137], ["O", 0.9729, 0.1789, 0.7085], ["O", 0.596, 0.314, 0.77], ["O", 0.1586, 0.5147, 0.7848], ["O", 0.3241, 0.3765, 0.788], ["Si", 0.5814, 0.3423, 0.6694], ["Nb", 0.5496, 0.9415, 0.7995], ["Nb", 0.2571, 0.1713, 0.6365], ["O", 0.6227, 0.2217, 0.6775], ["O", 0.3109, 0.1664, 0.6001], ["O", 0.3183, 0.1178, 0.7797], ["Nb", 0.4372, 0.2939, 0.7937], ["O", 0.7116, 0.4718, 0.6537], ["O", 0.8061, 0.6637, 0.6002], ["O", 0.2388, 0.8829, 0.746], ["O", 0.0871, 0.9877, 0.7085], ["O", 0.7706, 0.2907, 0.8628], ["Si", 0.3492, 0.339, 0.705], ["Si", 0.3942, 0.9052, 0.7372], ["O", 0.8565, 0.9326, 0.6692], ["Nb", 0.6815, 0.8226, 0.8952], ["O", 0.8911, 0.9011, 0.8941], ["Si", 0.0018, 0.1685, 0.612], ["O", 0.5237, 0.525, 0.9665], ["O", 0.1123, 0.7763, 0.9656], ["Nb", 0.6566, 0.8308, 0.6707], ["Nb", 0.0266, 0.0913, 0.6864], ["O", 0.3371, 0.9687, 0.9263], ["O", 0.8575, 0.1653, 0.6008], ["Nb", 0.1796, 0.0292, 0.7451], ["O", 0.4235, 0.2281, 0.8303], ["Nb", 0.372, 0.8127, 0.938], ["O", 0.5213, 0.5258, 0.6004], ["O", 0.1417, 0.3093, 0.966], ["O", 0.4523, 0.019, 0.7114], ["O", 0.9365, 0.5936, 0.8544], ["Si", 0.0011, 0.7227, 0.8309], ["Si", 0.6642, 0.6704, 0.6128], ["O", 0.3816, 0.7536, 0.7268], ["O", 0.4079, 0.0958, 0.8813], ["O", 0.6674, 0.8545, 0.8064], ["O", 0.1761, 0.6755, 0.9248], ["O", 0.06, 0.1709, 0.6431], ["O", 0.7232, 0.2048, 0.7255], ["O", 0.2992, 0.2359, 0.7317], ["O", 0.9992, 0.025, 0.9655], ["O", 0.9837, 0.1717, 0.9201], ["Nb", 0.3562, 0.575, 0.7879], ["O", 0.8738, 0.7665, 0.8283], ["O", 0.6327, 0.7153, 0.8633], ["O", 0.4651, 0.9854, 0.8288], ["O", 0.17, 0.9778, 0.6455], ["O", 0.7199, 0.1349, 0.7935], ["O", 0.9046, 0.3625, 0.648], ["O", 0.5801, 0.3312, 0.9204], ["O", 0.9813, 0.1709, 0.867], ["O", 0.6647, 0.8145, 0.968], ["O", 0.6632, 0.998, 0.6881], ["O", 0.3391, 0.6772, 0.967], ["O", 0.0014, 0.025, 0.5991], ["O", 0.1529, 0.8406, 0.5996], ["Si", 0.4205, 0.8351, 0.6213], ["Si", 0.6176, 0.1095, 0.6998], ["O", 0.2365, 0.1759, 0.9112], ["O", 0.6932, 0.3451, 0.9667], ["O", 0.0307, 0.9817, 0.765], ["O", 0.7041, 0.3539, 0.6019], ["O", 0.0034, 0.6805, 0.6434], ["Si", 0.739, 0.3816, 0.9347], ["Nb", 0.8528, 0.2231, 0.8902], ["Nb", 0.332, 0.0419, 0.8478], ["O", 0.6723, 0.8143, 0.5984], ["O", 0.4802, 0.6192, 0.7558], ["O", 0.389, 0.7752, 0.7865], ["O", 0.3517, 0.6927, 0.6009], ["O", 0.3541, 0.174, 0.9637], ["O", 0.4415, 0.6131, 0.8216], ["Si", 0.9966, 0.1691, 0.9533], ["O", 0.0023, 0.5138, 0.5991], ["O", 0.0143, 0.4183, 0.8807], ["O", 0.5847, 0.7179, 0.7033], ["O", 0.5237, 0.0027, 0.7606], ["Si", 0.9276, 0.438, 0.8549], ["Si", 0.0083, 0.4985, 0.7955], ["Si", 0.0405, 0.6254, 0.9458], ["O", 0.488, 0.9774, 0.601], ["O", 0.6567, 0.6866, 0.6454], ["O", 0.5136, 0.3866, 0.6952], ["O", 0.7186, 0.0141, 0.888]]}, "definitions": "The barrier for holes is the channel's valence edge less the insulator's, and that for electrons is the insulator's conduction edge less the channel's. By our own rule, the glass's valence edge passes over one filled level for every 20 anions, which in oxides usually puts it 0.2 to 0.7 eV under the highest, and with nitrogen can put it further. Its conduction edge passes over up to as many empty levels that are spread over fewer than ten atoms.", "run_times": ["r²SCAN and HSE06 on the channel's crystal (8 atoms): 8 s on 16 vCPUs (Intel Xeon).", "melt, quench and vibrations of the glass with PET-MAD, 6 runs (104 atoms): 958 to 1,610 s each on 4 vCPUs (AMD EPYC, Intel Xeon).", "r²SCAN relaxation of the glass in the DFT code, 6 runs (104 atoms): 196 to 941 s each on 16 vCPUs (AMD EPYC, Intel Xeon).", "levels of the glass in the DFT code, once with HSE06 and twice with dielectric-dependent PBE0, 6 runs (104 atoms): 243 to 630 s each on 16 vCPUs (AMD EPYC, Intel Xeon).", "melt and quench of the insulator on the channel with PET-MAD, 10 runs (284 atoms): 735 to 2,336 s each on 16 vCPUs (AMD EPYC, Intel Xeon).", "r²SCAN relaxation of the stack in the DFT code, 10 runs (380 atoms): 230 to 624 s each on 16 vCPUs (AMD EPYC, Intel Xeon)."]}